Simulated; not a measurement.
{"formula": "Pr2SiO4Te", "space_group": "Pbcm", "property": "effective masses", "method": {"name": "r²SCAN without spin–orbit coupling or phonons, as the bare bands' conductivity masses, averaged over each edge's carriers at 300 K", "program": "Our DFT code and BoltzTraP2 26.3.1", "known_error": "We have no test with 4f electrons in the core, and in our tests against HSE06 with spin–orbit coupling, r²SCAN's mean masses were 8% off for the electrons of 12 semiconductors and 13% off for the holes of nine, which were mostly too light."}, "notes": ["A carrier's mass is the harmonic mean over directions.", "The distance to the next band is the least at one k-point, among the states within 0.1 eV of the edge.", "Spin–orbit coupling on its heavy atoms can change the masses markedly.", "Real 4f levels, which are left out, can lie within the gap, and then take the place of a band edge.", "The remaining notes are on the crystal's structure and ground state.", "Pr is calculated as trivalent, with its 4f electrons held in the core, so their moment and levels are left out. Its PAW file is pslibrary's, regenerated with an added f projector that was set by agreement with VASP.", "Pr's filled 4f level can really lie above the anions' bands, and narrow the gap greatly.", "The gap in r²SCAN is usually too narrow, unless a real 4f level lies inside it.", "The ground state's values with spin–orbit coupling are our DFT code's without it, plus the changes that VASP finds in r²SCAN, since our DFT code can't add it with our PAW files that hold 4f electrons in the core."], "values": {"electron_mass_mₑ": 0.95, "electron_masses_by_direction_mₑ": {"along c": 0.61, "along b": 0.76, "along a": 4.9}, "electron_density_of_states_mass_mₑ": 1.5, "effective_density_of_conduction_states_at_300_K_per_cm3": 4.5e+19, "conduction_bottom_at": "Γ", "distance_to_the_next_conduction_band_eV": 0.01, "hole_mass_mₑ": 1.1, "hole_masses_by_direction_mₑ": {"along b": 0.4, "along c": 5.3, "along a": 11}, "hole_density_of_states_mass_mₑ": 2.5, "effective_density_of_valence_states_at_300_K_per_cm3": 9.8e+19, "valence_top_at": "Γ", "distance_to_the_next_valence_band_eV": 0.0}, "structure": {"cell": {"a": 6.373, "b": 7.293, "c": 11.302}, "sites": [["Pr", "4c", 0.1115, 0.25, 0], ["Pr", "4d", 0.3877, 0.5405, 0.25], ["Si", "4c", 0.6127, 0.25, 0], ["O", "8e", 0.234, 0.5794, 0.0356], ["O", "8e", 0.453, 0.2289, 0.614], ["Te", "4d", 0.0976, 0.9259, 0.25]], "relaxed_in": "r²SCAN", "starting_structure": "a measured one from the Crystallography Open Database"}, "ground_state": {"method": "r²SCAN", "program": "our DFT code", "energy_above_hull_meV_per_atom": 0, "magnetic_order_without_4f_moments": "none"}, "run_times": {"this_property": ["Our DFT code, r²SCAN single point with band energies, 5 runs (32 atoms, 18 k-points): from 15 s (bands at 28 k-points) to 72 s (bands at 320 k-points) on 16 vCPUs (AMD EPYC), summing to 4.1 min.", "Our DFT code, r²SCAN single point with band energies (32 atoms, 18 k-points, bands at 1 k-point): 24 s on 4 vCPUs (AMD EPYC).", "BoltzTraP2, band interpolation and Boltzmann transport (32 atoms, 6 bands, 404 irreducible k-points): 5 s on 4 vCPUs (Intel Xeon).", "Together these used 68 vCPU-minutes."]}}